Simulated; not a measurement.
{"formula": "Sr2Co5B4", "space_group": "Fmmm", "property": "relaxed structure and formation energy", "method": {"name": "r²SCAN", "program": "dft", "known_error": "On magnetic metals in our tests, it missed measured formation enthalpies by 0.08 eV per atom and volumes by 2% on average. Its competing phases and elements may have used any of our builds. Put on one zero, their energies agreed within 0.13 meV per atom in nine of ten, but about one magnetic run in fifty ended in another state."}, "notes": ["A learned potential took the relaxation's first steps, and DFT finished it. No distortion of lower symmetry was looked for, except any that an order of spins or orbitals brings, so the crystal may be unstable against one.", "The hull is built from a list of measured and predicted phases of these elements, in the same method. Most of those were relaxed by a learned potential and then loosely by DFT, which in a few left the potential's cell as it was.", "In our tests the cohesive energies of 22 transition metals missed by 0.4 eV per atom on average, and a compound carries its elements' errors in proportion.", "The states at the Fermi level are averaged over about 0.1 eV.", "A label such as Co1 counts that element's sites, in the structure's order.", "Our list of phases has no other structure of this formula, so none was compared.", "r²SCAN puts the magnetic metals Cr, Fe and Co too low in energy beside many of their compounds, so one that has been made can seem unstable, most of all where that element is among its competing phases. In our tests, the formation energies of CoSb, Co₂P, Zr₂Co, HfCo₂, FeGe, FeSi and Cr₃Si lay about 0.1 to 0.2 eV per atom above measured ones, but those of Pt's alloys with Cr or Fe (CrPt₃, FePt, FePt₃ and Fe₃Pt) lay about as far below."], "caution": "Some of these results are doubtful; see the notes after them.", "structure": {"cell": {"a": 5.18, "b": 9.679, "c": 10.495}, "sites": [["Sr", "8i", 0, 0, 0.3541], ["Co", "4a", 0, 0, 0], ["Co", "8e", 0.25, 0.25, 0], ["Co", "8f", 0.25, 0.25, 0.25], ["B", "16m", 0, 0.1674, 0.1258]], "relaxed_in": "r²SCAN", "before_relaxation": {"source": "a calculated one from the Alexandria database", "space_group": "Fmmm", "cell": {"a": 5.214, "b": 9.75, "c": 10.568}, "sites": [["Sr", "8i", 0, 0, 0.3535], ["Co", "4a", 0, 0, 0], ["Co", "8e", 0.25, 0.25, 0], ["Co", "8f", 0.25, 0.25, 0.25], ["B", "16m", 0, 0.1668, 0.1259]]}}, "values": {"formation_energy_eV_per_atom": -0.148, "energy_above_hull_meV_per_atom": 112, "cohesive_energy_eV_per_atom": 4.87, "band_gap_eV": 0.0, "states_at_fermi_level_per_eV_per_atom": 0.45, "unenhanced_sommerfeld_coefficient_mJ_per_K2_per_mol_of_atoms": 1.06, "density_g_per_cm3": 6.48, "volume_Å3_per_atom": 11.96, "magnetic_order": "ferrimagnetic", "kind_of_order_is_decided_in_this_method": false, "net_moment_μB_per_formula_unit": 0.39, "dimensions_of_bonding": 3, "is_polar": false, "nearest_neighbours_Å": {"Co–B": 2.0, "Sr–B": 2.89}, "neighbours": {"Sr": "8 B (2 at 2.89, 4 at 3.06 and 2 at 3.23 Å), 10 Co (4 at 2.95, 2 at 3.01 and 4 at 3.14 Å) and 3 Sr (1 at 3.06 and 2 at 3.39 Å)", "Co1": "4 B at 2.09 Å, 4 Co at 2.74 Å and 4 Sr at 3.01 Å", "Co2": "4 B at 2.02 Å, 6 Co (2 at 2.59, 2 at 2.62 and 2 at 2.74 Å) and 4 Sr at 3.14 Å", "Co3": "4 B at 2.00 Å, 4 Co (2 at 2.59 and 2 at 2.62 Å) and 4 Sr at 2.95 Å", "B": "5 Co (2 at 2.00, 2 at 2.02 and 1 at 2.09 Å) and 3 Sr (1 at 2.89 and 2 at 3.06 Å)"}, "lowest_mixture_of_other_formulas": [{"formula": "SrCo2B2", "space_group": "I4/mmm", "share_of_atoms": 0.909, "formation_energy_eV_per_atom": -0.286, "structure_is_from": "Alexandria"}, {"formula": "Co", "share_of_atoms": 0.091}], "energy_above_that_mixture_meV_per_atom": 112}, "notes_on_the_results": {"notes": ["The formation energy is relative to fcc Sr (ferromagnetic in r²SCAN, unlike the real metal; the moments lower that metal by about 8 meV per Sr atom), ferromagnetic fcc Co (lower in r²SCAN than its usual form) and α-rhombohedral B.", "The relaxed crystal is itself among the listed phases, one built by analogy with a form of Sr₂Rh₅B₄.", "The magnetic order is undecided, since the lowest states are too close to rank with confidence. DFT often gives a metal weak moments that the real one lacks, so this one's may not be real."]}, "run_times": {"relaxation_and_ground_state": ["The learned potential PET-OMat, first guess at the structure, which DFT may not use (11 atoms): 13 s on 4 vCPUs (Intel Xeon).", "r²SCAN single point, 5 runs (11 atoms): from 13 s (320 k-points, light settings) to 37 s (320 k-points, spin-polarised, light settings) on 4 vCPUs (AMD EPYC), summing to 2.1 min.", "r²SCAN single point, 8 runs (spin-polarised): from 18 s (11 atoms, 768 k-points) to 58 s (22 atoms, 160 k-points, light settings) on 16 vCPUs (AMD EPYC), summing to 5.5 min.", "r²SCAN relaxation (11 atoms, 7×7×7 k-mesh, spin-polarised, 5 steps): 19 s on 16 vCPUs (AMD EPYC).", "r²SCAN single point with band energies (11 atoms, 768 k-points, bands at 313 k-points, spin-polarised): 24 s on 16 vCPUs (AMD EPYC).", "Together these used 1.8 vCPU-hours."]}}